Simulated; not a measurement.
{"material": "amorphous Zr₆₅Ta₃₅ oxide", "family": "amorphous high-κ oxides", "design": {"base": "Ta", "second": "Zr", "second_percent": 65, "third": null, "third_percent": 0, "fourth": null, "fourth_percent": 0, "nitrogen": 0}, "nominal_atomic_percent": {"O": 68.5, "Ta": 11.02, "Zr": 20.47}, "method": "One cell of this glass, which learned potentials quenched from the melt and DFT then relaxed. One cell's values scatter about the glass's. Springs kept the hot anions from pairing. So fast a quench leaves more disorder than a real glass has, and the composition may really crystallise or unmix. VASP then calculated the cells in r²SCAN+rVV10 at one k-point, without spin. A cell counts as relaxed if no force is over 0.15 eV/Å. A learned potential proposes how the ions follow a strain or a field, and directions in which it slides are pinned. That can leave one cell's modulus a fifth too high. The moduli are Voigt's averages, an upper bound. Neighbours are counted within 1.32 times the cation's usual distance to its three nearest anions, and their means are over the cations. The mean bond length averages each kind of bond's median. The formation energy is from the elements' crystals and molecules, whose runs had their own cutoff and k-meshes, with no correction. The electrons' responses are plain r²SCAN's. The spectrum is of independent electrons on a finer mesh, with the empty bands raised by HSE06's shift. Tauc's line is fitted where α is 30,000 to 200,000 per cm, and no gap is given where it ends well below the cells' lowest transitions. The index is at 633 nm, from ε∞ in a finite field, with that spectrum's dispersion.", "check_against_measurements": {"summary": "Against measurements on dense films and bulk glasses of oxides and oxynitrides, this method's mean error, and its root-mean-square error in a change, were: density 1% low and 5% (45 cases); Young's modulus 18% low and 21% (29 cases); index 1% high and 3% (34 cases); dielectric constant κ 3% low and 37% (76 cases); Tauc gap 13% low and 23% (31 cases, and 1 with no value). Over amorphous materials of all sorts, they were 1% high and 2% for 50 bond lengths, and 1% high and 13% for 53 coordination numbers. No formation energy or thermal conductivity was compared.", "properties": {"density": {"bar": "met", "least_change_taken_as_resolved": "12%"}, "Young's modulus": {"bar": "missed, with an error in a change of 21% (23% among films), against a bar of 11% and 64% for predicting no change", "least_change_taken_as_resolved": "26%"}, "refractive index": {"bar": "missed, with an error in a change of 4.1% among films, against a bar of 3.5% and 19% for predicting no change", "least_change_taken_as_resolved": "7%"}, "dielectric constant κ": {"bar": "missed, with an error in a change of 37% (45% among films), against a bar of 15% and 90% for predicting no change", "least_change_taken_as_resolved": "57%"}, "Tauc gap": {"bar": "missed, with an error in a change of 23%, against a bar of 9% and 39% for predicting no change", "least_change_taken_as_resolved": "26%"}, "mean bond length": {"bar": "missed, with an error in a change of 2.7% among films, against a bar of 2% and 22% for predicting no change", "least_change_taken_as_resolved": "4%"}, "mean coordination number": {"bar": "missed, with an error in a change of 13% (15% among films), against a bar of 10% and 69% for predicting no change", "least_change_taken_as_resolved": "17%"}}}, "known_limit": "In the comparison with measurements, five of nine films with much La or Zr had a calculated κ of 1.6 to 1.8 times the measured one, though two of LaLuO₃ had a third too little. So a rise in κ that comes from adding either may not be real.", "atoms_in_the_cell": {"O": 70, "Ta": 12, "Zr": 20}, "density_g_per_cm3": 6.398, "youngs_modulus_gpa": 114.556, "mean_coordination": 6.25, "mean_bond_length_angstrom": 2.07, "formation_energy_ev_per_atom": -3.394, "bulk_modulus_gpa": 101.464, "shear_modulus_gpa": 43.663, "failures": [], "structure_from_the_learned_potential": {"cubic_cell_side_angstrom": 11.061, "positions_angstrom": {"O": [[6.868, 3.922, 5.555], [5.732, 9.231, 6.311], [1.452, 9.048, 6.601], [0.276, 0.382, 0.575], [0.831, 5.869, 0.997], [0.796, 2.766, 5.391], [6.078, 6.315, 2.367], [9.399, 10.236, 1.378], [7.686, 3.307, 9.837], [1.986, 2.244, 2.385], [10.538, 9.094, 3.933], [3.538, 4.9, 1.624], [2.824, 7.594, 4.897], [8.548, 10.382, 5.603], [11.033, 3.842, 2.755], [2.025, 7.235, 9.718], [10.132, 7.719, 9.114], [8.55, 5.747, 8.385], [9.15, 5.269, 4.1], [0.015, 0.545, 6.531], [5.137, 6.11, 5.334], [9.515, 6.294, 0.141], [9.003, 0.493, 9.672], [0.309, 5.385, 9.14], [5.618, 5.637, 8.199], [7.835, 9.987, 3.312], [0.223, 8.624, 0.401], [2.267, 1.656, 8.091], [1.57, 8.291, 2.73], [4.152, 4.883, 10.121], [9.229, 2.291, 4.832], [4.575, 7.28, 10.562], [4.176, 0.717, 10.235], [5.491, 3.735, 3.488], [2.413, 4.879, 4.131], [4.18, 3.75, 6.191], [2.729, 5.083, 8.002], [10.015, 7.66, 6.076], [5.525, 2.686, 8.733], [0.579, 10.315, 9.015], [5.096, 1.175, 6.431], [7.869, 4.532, 2.204], [10.684, 0.673, 3.332], [8.417, 8.752, 10.744], [3.771, 7.342, 1.992], [4.397, 9.627, 4.049], [9.665, 3.418, 0.709], [6.228, 9.621, 1.08], [8.113, 1.589, 7.325], [0.975, 6.01, 6.095], [3.684, 2.102, 4.235], [5.8, 3.964, 0.551], [7.455, 7.078, 5.285], [0.258, 6.341, 3.54], [7.153, 7.976, 8.421], [3.711, 10.01, 1.047], [2.048, 10.667, 2.995], [8.544, 7.583, 2.601], [6.299, 0.107, 8.482], [10.045, 4.381, 6.518], [6.839, 1.172, 4.723], [2.523, 11.059, 5.601], [3.966, 7.457, 7.37], [6.78, 1.159, 11.016], [6.793, 6.012, 10.622], [10.813, 2.684, 8.516], [3.411, 10.3, 7.827], [4.925, 1.395, 1.895], [1.492, 3.116, 10.826], [8.103, 1.581, 2.3]], "Ta": [[8.675, 0.831, 3.868], [0.26, 6.888, 10.526], [3.62, 6.519, 9.062], [8.154, 7.043, 9.704], [5.036, 5.985, 0.913], [3.342, 9.152, 2.625], [1.431, 10.813, 7.451], [5.937, 4.33, 9.555], [7.952, 9.065, 1.598], [5.419, 2.753, 5.212], [7.501, 1.432, 9.161], [5.194, 0.152, 0.595]], "Zr": [[3.624, 9.259, 5.959], [1.412, 3.532, 8.946], [10.206, 10.09, 10.39], [7.039, 5.298, 4.059], [6.802, 11.029, 6.416], [4.188, 1.068, 8.272], [0.325, 2.361, 1.17], [10.033, 2.296, 6.726], [9.762, 5.289, 2.047], [3.875, 3.019, 2.428], [6.102, 7.207, 6.816], [7.688, 3.007, 0.942], [3.279, 5.547, 5.905], [0.756, 7.853, 5.014], [0.283, 10.003, 2.24], [8.716, 8.544, 4.652], [10.316, 6.141, 7.502], [2.12, 6.174, 2.56], [0.037, 4.567, 4.716], [1.747, 1.314, 4.301]]}}, "structure_relaxed_by_dft": {"cubic_cell_side_angstrom": 10.991, "positions_angstrom": {"O": [[6.844, 3.896, 5.556], [5.853, 9.103, 6.304], [1.518, 8.981, 6.523], [0.335, 0.345, 0.549], [0.761, 5.827, 0.948], [0.851, 2.824, 5.407], [6.069, 6.332, 2.338], [9.348, 10.163, 1.389], [7.629, 3.339, 9.785], [2.001, 2.151, 2.402], [10.471, 9.089, 3.868], [3.487, 4.835, 1.621], [2.86, 7.641, 4.733], [8.574, 10.38, 5.503], [0.048, 3.873, 2.728], [1.931, 7.19, 9.586], [9.968, 7.639, 8.994], [8.171, 6.132, 7.91], [9.102, 5.208, 4.093], [0.181, 0.552, 6.265], [5.16, 6.078, 5.35], [9.356, 6.271, 0.097], [8.97, 0.594, 9.677], [0.182, 5.314, 9.047], [5.493, 5.527, 8.167], [7.728, 9.899, 3.266], [0.188, 8.558, 0.353], [2.259, 1.62, 8.066], [1.541, 8.196, 2.619], [4.028, 4.835, 10.078], [9.218, 2.316, 4.755], [4.497, 7.223, 10.508], [4.101, 0.719, 10.218], [5.471, 3.716, 3.47], [2.401, 4.884, 4.136], [4.168, 3.704, 6.191], [2.661, 5.042, 7.945], [9.962, 7.716, 6.019], [5.517, 2.614, 8.69], [0.482, 10.234, 8.85], [5.107, 1.129, 6.397], [7.803, 4.523, 2.187], [10.657, 0.743, 3.221], [8.371, 8.751, 10.631], [3.74, 7.253, 1.996], [4.491, 9.599, 4.072], [9.611, 3.406, 0.728], [6.174, 9.469, 1.015], [8.109, 1.55, 7.273], [0.939, 6.042, 6.055], [3.684, 2.089, 4.224], [5.688, 3.888, 0.593], [7.459, 7.007, 5.23], [0.229, 6.333, 3.512], [6.676, 8.034, 8.692], [3.65, 9.933, 1.146], [2.025, 10.496, 3.184], [8.559, 7.49, 2.568], [6.288, 0.085, 8.436], [9.961, 4.34, 6.526], [6.834, 1.183, 4.677], [2.69, 0.042, 5.655], [3.957, 7.375, 7.293], [6.716, 1.151, 10.941], [6.728, 5.909, 10.527], [10.743, 2.584, 8.464], [3.416, 10.174, 7.858], [4.96, 1.315, 1.942], [1.461, 3.098, 10.798], [8.062, 1.542, 2.264]], "Ta": [[8.682, 0.815, 3.835], [0.182, 6.833, 10.419], [3.56, 6.484, 8.99], [7.989, 7.096, 9.596], [4.971, 5.954, 0.933], [3.347, 9.043, 2.731], [1.483, 10.734, 7.374], [5.822, 4.271, 9.555], [7.907, 8.974, 1.582], [5.416, 2.707, 5.183], [7.442, 1.467, 9.105], [5.156, 0.095, 0.605]], "Zr": [[3.729, 9.172, 5.961], [1.379, 3.508, 8.916], [10.132, 10.089, 10.313], [6.991, 5.266, 4.042], [6.805, 10.952, 6.375], [4.179, 1.024, 8.25], [0.314, 2.322, 1.238], [10.022, 2.254, 6.656], [9.689, 5.307, 2.024], [3.879, 2.948, 2.389], [6.233, 7.043, 6.873], [7.641, 2.988, 0.958], [3.298, 5.487, 5.889], [0.777, 7.864, 4.933], [0.333, 9.916, 2.17], [8.66, 8.494, 4.59], [10.207, 6.149, 7.379], [2.066, 6.101, 2.517], [0.035, 4.554, 4.686], [1.753, 1.278, 4.37]]}}, "run_times": ["melt and quench on the learned potential PET-MAD-S 1.6 (with VASP's single points, to correct its pressure), 6 runs (98 to 102 atoms): 5,367 to 7,772 s each on 4 vCPUs (AMD EPYC).", "r²SCAN+rVV10 relaxation in VASP, 6 runs (98 to 102 atoms): 266 to 1,012 s each on 16 vCPUs (AMD EPYC, Intel Xeon).", "r²SCAN response to a field in VASP, 4 runs (98 to 102 atoms): 1,154 to 2,426 s each on 16 vCPUs (AMD EPYC, Intel Xeon).", "r²SCAN+rVV10 force constants in VASP, 4 runs (98 to 102 atoms): 425 to 1,110 s each on 16 vCPUs (AMD EPYC, Intel Xeon).", "r²SCAN+rVV10 elastic constants in VASP, 6 runs (98 to 102 atoms): 612 to 1,151 s each on 16 vCPUs (AMD EPYC, Intel Xeon).", "HSE06 levels in VASP, 4 runs (98 to 102 atoms): 190 to 300 s each on 16 vCPUs (AMD EPYC).", "r²SCAN optical spectrum in VASP, 4 runs (98 to 102 atoms): 568 to 972 s each on 16 vCPUs (AMD EPYC, Intel Xeon)."]}